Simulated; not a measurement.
{"formula": "C20H28CoN4O12", "space_group": "P-1", "property": "effective masses", "method": {"name": "r²SCAN+rVV10 without spin–orbit coupling or phonons, as the bare bands' conductivity masses, averaged over each edge's carriers at 300 K", "program": "The DFT code and BoltzTraP2 26.3.1"}, "notes": ["A carrier's mass is the harmonic mean over directions.", "The distance to the next band is the least at one k-point, among the states within 0.1 eV of the edge.", "A density-of-states mass is that of one band with both spins which would hold as many carriers.", "The moments are held in their order, which a real crystal may have lost at 300 K. Another order, even of nearly the same energy, can halve or double a heavy mass.", "Values are capped at 50 mₑ. A heavier mass is only rough, and the interpolation's noise can make it far too light.", "Coordinates of k are in the reciprocal axes of the conventional cell.", "The remaining notes are on the crystal's structure and ground state.", "Without a U, the gap in r²SCAN+rVV10 of a compound with moments on an open d shell can be several times too narrow.", "r²SCAN+rVV10 can choose the wrong magnetic order, or give one to a crystal that really has none."], "caution": "Some of these results are doubtful; see the notes after them.", "values": {"electron_mass_mₑ": 25, "electron_masses_by_direction_mₑ": {"at 22° from b": 11, "at 13° from c": 45, "at 12° from the normal to the bc plane": "over 50"}, "electron_density_of_states_mass_mₑ": 6.4, "effective_density_of_conduction_states_at_300_K_per_cm3": 4.1e+20, "conduction_bottom_at": "zone-boundary point k = (0.5, 0, −0.5)", "distance_to_the_next_conduction_band_of_its_spin_eV": 0.14, "distance_to_the_conduction_bottom_of_the_other_spin_eV": 0.17, "hole_mass_mₑ": "over 50", "hole_masses_by_direction_mₑ": {"at 7° from a": "over 50", "at 19° from the normal to the ac plane": "over 50", "at 2° from the normal to the ab plane": "over 50"}, "hole_density_of_states_mass_mₑ": 14, "effective_density_of_valence_states_at_300_K_per_cm3": 1.3e+21, "valence_top_at": "zone-boundary point k = (0, 0.5, −0.5)", "distance_to_the_next_valence_band_of_its_spin_eV": 0.04, "distance_to_the_valence_top_of_the_other_spin_eV": 0.3}, "structure": {"cell": {"a": 6.444, "b": 9.716, "c": 10.386, "alpha": 104.73, "beta": 101.72, "gamma": 109.04}, "sites": [["N", "2i", 0.0122, 0.7793, 0.922], ["N", "2i", 0.0977, 0.7827, 0.2999], ["H", "2i", 0.0702, 0.8815, 0.3277], ["H", "2i", 0.197, 0.0948, 0.2712], ["H", "2i", 0.256, 0.7863, 0.3463], ["H", "2i", 0.2518, 0.1879, 0.8909], ["H", "2i", 0.3126, 0.4039, 0.5213], ["H", "2i", 0.2719, 0.0286, 0.8351], ["H", "2i", 0.2968, 0.1599, 0.5316], ["H", "2i", 0.3325, 0.5977, 0.2536], ["H", "2i", 0.3393, 0.3369, 0.1734], ["H", "2i", 0.3663, 0.8733, 0.0138], ["H", "2i", 0.3784, 0.0799, 0.6319], ["H", "2i", 0.4032, 0.6196, 0.9486], ["H", "2i", 0.405, 0.6853, 0.6258], ["H", "2i", 0.4129, 0.0768, 0.2288], ["Co", "1a", 0, 0, 0], ["C", "2i", 0.041, 0.4916, 0.8373], ["C", "2i", 0.0519, 0.658, 0.5592], ["C", "2i", 0.0745, 0.3429, 0.7971], ["C", "2i", 0.1062, 0.8265, 0.6251], ["C", "2i", 0.1718, 0.4968, 0.1961], ["C", "2i", 0.1775, 0.3513, 0.1508], ["C", "2i", 0.1765, 0.4468, 0.5123], ["C", "2i", 0.2158, 0.7667, 0.9549], ["C", "2i", 0.228, 0.6036, 0.5709], ["C", "2i", 0.2373, 0.6263, 0.9165], ["O", "2i", 0.0533, 0.1257, 0.3939], ["O", "2i", 0.2491, 0.095, 0.9156], ["O", "2i", 0.2631, 0.3423, 0.8549], ["O", "2i", 0.2561, 0.0707, 0.1924], ["O", "2i", 0.3129, 0.9161, 0.7004], ["O", "2i", 0.4339, 0.161, 0.5931]], "relaxed_in": "r²SCAN+rVV10", "starting_structure": "a measured one from the Crystallography Open Database"}, "ground_state": {"method": "r²SCAN+rVV10", "program": "dft", "energy_above_hull_meV_per_atom": 133, "magnetic_order": "ferromagnetic", "kind_of_order_is_decided_in_this_method": false}, "notes_on_the_results": {"notes": ["Electrons, whose edge lies at the zone-boundary point k = (0.5, 0, −0.5): 10.9 mₑ at 22° from b, 45.0 at 13° from c and 120 at 12° from the normal to the bc plane, with a harmonic mean of 24.6. Their density-of-states mass, that of one band with both spins which would hold as many carriers as all their valleys do, is 6.40 mₑ. At the edge's own wavevector, the next band of its spin lies 0.28 eV higher. Among the states within 0.1 eV of the edge, that vertical distance falls to about 0.14 eV. The other spin's edge lies about 0.17 eV higher.", "Holes, whose edge lies at the zone-boundary point k = (0, 0.5, −0.5): 140 mₑ at 7° from a, 550 at 19° from the normal to the ac plane and 6800 at 2° from the normal to the ab plane, with a harmonic mean of 330. Their density-of-states mass, that of one band with both spins which would hold as many carriers as all their valleys do, is 13.7 mₑ. At the edge's own wavevector, the next band of its spin lies 0.07 eV lower. Among the states within 0.1 eV of the edge, that vertical distance falls to about 0.04 eV. The other spin's edge lies about 0.30 eV lower.", "The gap of these bands, 1.78 eV, is well under HSE06's, 3.77, but HSE06 can overstate the gaps of such compounds, so either may be the nearer.", "The remaining notes are on the crystal's structure and ground state.", "Its volume ends 7% smaller than in the measured structure from which it began. The calculation leaves out thermal and zero-point expansion.", "The magnetic order is undecided, since the lowest states are too close to rank with confidence."], "on_the_method": {"known_error": "We have no test on magnets or on crystals of molecules or on bands as narrow as its electrons' and holes', whose masses depend strongly on the functional, and whose real carriers often hop as small polarons."}}, "run_times": {"this_property": ["r²SCAN+rVV10 single point with band energies, 4 runs (65 atoms, 96 k-points, spin-polarised): from 3.2 min (bands at 58 k-points) to 5.0 min (bands at 320 k-points) on 16 vCPUs (Intel Xeon), summing to 16 min.", "BoltzTraP2, band interpolation and Boltzmann transport (65 atoms, 10 bands, 159 irreducible k-points): 4 s on 4 vCPUs (AMD EPYC).", "Together these used 4.3 vCPU-hours."]}}